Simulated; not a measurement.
{"formula": "LiZnBO3", "space_group": "P-1", "property": "electronic permittivity and Born charges", "method": {"name": "HSE06 perturbation theory, with the ions held, on the structure from r²SCAN", "program": "dft", "known_error": "In our tests of HSE06 on 19 crystals without moments, the electronic permittivity was typically 2% from the measured one, and at worst 35% too low."}, "notes": ["The indices and the reflectance, at normal incidence, hold well below the gap and above the vibrations, and the polarisability is by Clausius and Mossotti's relation. A single permittivity is a mean over directions, and the single index and the reflectance follow from the mean electronic permittivity. The principal indices are listed lowest first, and the birefringence is their spread.", "Tensors have x along a and y in the plane of a and b, and a Born tensor is that of the atom at its site's listed position, with a row for each direction of the field. An element's sites are numbered in the structure's order.", "The structure's stability wasn't tested in HSE06.", "The remaining notes are on the crystal's structure and ground state.", "The gap in r²SCAN is typically 20 to 30% too narrow, by our tests."], "structure": {"cell": {"a": 5.06, "b": 6.006, "c": 7.989, "alpha": 103.46, "beta": 89.96, "gamma": 90.47}, "sites": [["Li", "2i", 0.1733, 0.2723, 0.1029], ["Li", "2i", 0.1774, 0.9693, 0.7738], ["Zn", "2i", 0.322, 0.1551, 0.4204], ["Zn", "2i", 0.3426, 0.4618, 0.7829], ["B", "2i", 0.1737, 0.6641, 0.4133], ["B", "2i", 0.3341, 0.8368, 0.0759], ["O", "2i", 0.0983, 0.3253, 0.5988], ["O", "2i", 0.2007, 0.9965, 0.1973], ["O", "2i", 0.2004, 0.7343, 0.9273], ["O", "2i", 0.3, 0.8345, 0.5346], ["O", "2i", 0.3064, 0.4901, 0.3045], ["O", "2i", 0.4034, 0.2128, 0.9025]], "relaxed_in": "r²SCAN", "starting_structure": "a calculated one from the Materials Cloud three-dimensional crystals database, as copied in the data set Massive Atomic Diversity"}, "values": {"electronic_permittivity": 2.82, "refractive_index": 1.68, "principal_refractive_indices": [1.631, 1.693, 1.71], "birefringence": 0.079, "reflectance_below_the_gap": 0.064, "electronic_polarisability_Å3_per_formula_unit": 5.32, "electronic_permittivity_tensor": [[2.85, -0.05, 0.03], [-0.05, 2.78, 0.12], [0.03, 0.12, 2.82]], "born_charges_e": [{"site": "Li1", "mean": 1.05, "tensor": [[1.09, -0.02, -0.02], [0.02, 1.03, 0.01], [0.03, 0.04, 1.03]]}, {"site": "Li2", "mean": 1.08, "tensor": [[1.12, -0.01, 0.05], [-0.01, 1.03, -0.03], [-0.02, -0.07, 1.09]]}, {"site": "Zn1", "mean": 2.15, "tensor": [[2.03, -0.09, -0.08], [-0.02, 2.33, 0.05], [0.08, 0.09, 2.09]]}, {"site": "Zn2", "mean": 2.04, "tensor": [[2.03, -0.05, 0.17], [-0.09, 1.98, 0.07], [0, 0.1, 2.11]]}, {"site": "B1", "mean": 2.2, "tensor": [[3.06, -0.08, 0.1], [-0.06, 1.8, 0.93], [0, 0.82, 1.74]]}, {"site": "B2", "mean": 2.07, "tensor": [[2.25, -0.41, 0.15], [-0.58, 1.4, 0.74], [0.23, 0.73, 2.55]]}, {"site": "O1", "mean": -1.85, "tensor": [[-2.84, 0.09, -0.14], [0.08, -1.22, -0.18], [-0.09, -0.17, -1.5]]}, {"site": "O2", "mean": -1.74, "tensor": [[-1.48, 0.29, 0.21], [0.35, -1.62, -0.53], [0.3, -0.53, -2.12]]}, {"site": "O3", "mean": -1.72, "tensor": [[-1.52, 0.07, -0.33], [0.03, -1.44, -0.5], [-0.43, -0.46, -2.19]]}, {"site": "O4", "mean": -1.8, "tensor": [[-1.91, -0.35, -0.46], [-0.31, -1.82, -0.39], [-0.38, -0.37, -1.68]]}, {"site": "O5", "mean": -1.79, "tensor": [[-1.83, 0.3, 0.5], [0.21, -1.87, -0.33], [0.46, -0.35, -1.66]]}, {"site": "O6", "mean": -1.69, "tensor": [[-1.99, 0.27, -0.15], [0.37, -1.61, 0.16], [-0.18, 0.18, -1.46]]}]}, "ground_state": {"method": "r²SCAN", "program": "dft", "energy_above_hull_meV_per_atom": 0, "magnetic_order": "none"}, "run_times": {"this_property": ["HSE06 single point (24 atoms, 18 k-points): 19 s on 16 vCPUs (Intel Xeon).", "HSE06 DFPT permittivity and Born charges with their ground state (24 atoms, 18 k-points, further k-points of its own for the field's response): 47 s on 16 vCPUs (AMD EPYC).", "Together these used 18 vCPU-minutes."]}}